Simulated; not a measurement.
{"formula": "FeWN2", "space_group": "P6_3/mmc", "property": "relaxed structure and formation energy", "method": {"name": "r²SCAN", "program": "our DFT code", "known_error": "On magnetic metals in our tests, it missed measured formation enthalpies by 0.08 eV per atom and volumes by 2% on average. Its competing phases and elements may have used any of our builds. Put on one zero, their energies agreed within 0.13 meV per atom in nine of ten, but about one magnetic run in fifty ended in another state."}, "notes": ["A learned potential took the relaxation's first steps, and DFT finished it. No distortion of lower symmetry was looked for, except any that an order of spins or orbitals brings, so the crystal may be unstable against one.", "The hull is built from a list of measured and predicted phases of these elements, in the same method. Most of those were relaxed by a learned potential and then loosely by DFT, which in a few left the potential's cell as it was.", "In our tests the cohesive energies of 22 transition metals missed by 0.4 eV per atom on average, and a compound carries its elements' errors in proportion.", "The states at the Fermi level are averaged over about 0.1 eV.", "Our list of phases has no other structure of this formula, so none was compared.", "r²SCAN can give a metal moments that are too large, or that the real one lacks, and can choose the wrong order."], "caution": "Some of these results are doubtful; see the notes after them.", "structure": {"cell": {"a": 2.871, "c": 11.015}, "sites": [["Fe", "2a", 0, 0, 0], ["W", "2b", 0, 0, 0.25], ["N", "4f", "1/3", "2/3", 0.1315]], "relaxed_in": "r²SCAN", "before_relaxation": {"source": "a calculated one from the Materials Project", "space_group": "P6_3/mmc", "cell": {"a": 2.889, "c": 11.049}, "sites": [["Fe", "2a", 0, 0, 0], ["W", "2b", 0, 0, 0.25], ["N", "4f", "1/3", "2/3", 0.1315]]}}, "values": {"formation_energy_eV_per_atom": -0.405, "energy_above_hull_meV_per_atom": 0, "cohesive_energy_eV_per_atom": 5.96, "band_gap_eV": 0.0, "states_at_fermi_level_per_eV_per_atom": 0.18, "unenhanced_sommerfeld_coefficient_mJ_per_K2_per_mol_of_atoms": 0.42, "density_g_per_cm3": 11.31, "volume_Å3_per_atom": 9.83, "magnetic_order": "antiferromagnetic", "kind_of_order_is_decided_in_this_method": true, "net_moment_μB_per_formula_unit": 0.0, "formation_energy_with_spin_orbit_eV_per_atom": -0.388, "band_gap_with_spin_orbit_eV": 0.0, "states_at_fermi_level_with_spin_orbit_per_eV_per_atom": 0.18, "dimensions_of_bonding": 3, "is_polar": false, "nearest_neighbours_Å": {"W–N": 2.11, "Fe–N": 2.2}, "neighbours": {"Fe": "6 N at 2.20 Å, 2 W at 2.75 Å and 6 Fe at 2.87 Å [FeN₆ octahedron, angles 81 to 99°]", "W": "6 N at 2.11 Å, 2 Fe at 2.75 Å and 6 W at 2.87 Å [WN₆ trigonal prism]", "N": "3 W at 2.11 Å and 3 Fe at 2.20 Å"}, "lowest_mixture_of_other_formulas": [{"formula": "W2N3", "space_group": "Cm", "share_of_atoms": 0.625, "formation_energy_eV_per_atom": -0.562, "structure_is_from": "the Materials Project"}, {"formula": "FeN", "space_group": "F-43m", "share_of_atoms": 0.214, "formation_energy_eV_per_atom": -0.15, "structure_is_from": "the Materials Project"}, {"formula": "Fe8N", "space_group": "I4/mmm", "share_of_atoms": 0.161, "formation_energy_eV_per_atom": -0.06, "structure_is_from": "the Materials Project"}], "energy_above_that_mixture_meV_per_atom": -12}, "notes_on_the_results": {"notes": ["The values with spin–orbit coupling rest on a further run, with no atom moved and the spins started along c. All the others leave it out. In our tests on six compounds, our DFT code and VASP differed by 0.01 eV per atom on average in the coupling's effect on the formation energy. The coupling's change in the states at the Fermi level is only rough, above all near a band's edge, since its tetrahedra aren't corrected for the bands' curvature.", "The formation energy is relative to ferromagnetic bcc Fe, bcc W and N₂ molecules.", "The relaxed crystal is itself among the listed phases, one from the Materials Project, and the Materials Project or the COD lists a sample in its space group.", "In its magnetic order, a distortion strains the crystal by up to 0.2%, which is averaged out in the structure that is given.", "It has no gap, as the valence and conduction bands overlap, by at least 0.48 eV.", "With spin–orbit coupling it has no gap, as the valence and conduction bands overlap by at least 0.48 eV. Without it there is none, as they overlap by at least 0.48 eV. The two overlaps come from different k-points, so a change in them needn't all be the coupling's.", "Its bands, in r²SCAN, touch or overlap only slightly, and that functional can close a real gap.", "The search for the ground state has two passes, and its times and messages cover both. That descent is used where it ends clearly lower. The competing phases had no such descent, so a magnetic one may have a lower state too, which would raise the crystal against it.", "The filling of the orbitals can lower the symmetry, and so split sites and k-points that would be equivalent. The space group, polarity and names of k-points here are those of the structure with any slight distortion averaged out. To within 0.01 Å, the relaxed atoms themselves have the space group C2/c."]}, "run_times": {"relaxation_and_ground_state": ["Our DFT code, r²SCAN single point, 14 runs: from 5 s (8 atoms, 192 k-points, spin-polarised) to 5.5 min (16 atoms, 392 k-points, spin-polarised, light settings) on 4 vCPUs, summing to 22 min.", "Our DFT code, r²SCAN single point, 2 runs (32 atoms, 192 k-points, spin-polarised, light settings): 25 to 26 s each on 16 vCPUs (AMD EPYC).", "Our DFT code, r²SCAN relaxation, 2 runs (8 atoms, 676 k-points, spin-polarised, 5 steps): 33 to 34 s each on 16 vCPUs (AMD EPYC).", "Our DFT code, r²SCAN single point, 5 runs (spin-polarised): from 15 s (8 atoms, 784 k-points, light settings) to 29 s (8 atoms, 1,445 k-points) on 4 vCPUs (AMD EPYC), summing to 1.8 min.", "Our DFT code, r²SCAN single point, 4 runs (spin-polarised): from 14 s to 22 s (both of those: 16 atoms, 392 k-points, light settings) on 16 vCPUs (AMD EPYC), summing to 65 s.", "Our DFT code, r²SCAN relaxation, 2 runs (spin-polarised): 27 s (16 atoms, 264 k-points, 7 steps) and 45 s (8 atoms, 1,200 k-points, 5 steps) on 16 vCPUs.", "Our DFT code, r²SCAN relaxation, 7 runs (spin-polarised): from 71 s (8 atoms, 480 k-points, 7 steps) to 2.0 min (8 atoms, 1,176 k-points, 6 steps) on 4 vCPUs (Intel Xeon), summing to 11 min.", "Our DFT code, r²SCAN single point with band energies, 4 runs (8 atoms, 1,200 k-points, spin-polarised): from 2.1 min (bands at 60 k-points) to 3.6 min (bands at 30 k-points) on 4 vCPUs (Intel Xeon), summing to 12 min.", "Our DFT code, r²SCAN single point with density of states (8 atoms, 240 k-points, 1,920-point k-mesh for the density of states, spin-polarised): 71 s on 4 vCPUs (Intel Xeon).", "Our DFT code, r²SCAN+SOC single point with density of states (8 atoms, 240 k-points, 1,920-point k-mesh for the density of states): 31 s on 16 vCPUs (Intel Xeon).", "Our DFT code, r²SCAN+SOC single point with band energies (8 atoms, 240 k-points, bands at 22 k-points): 76 s on 4 vCPUs (Intel Xeon).", "Together these used 4.6 vCPU-hours."]}}